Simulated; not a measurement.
{"formula": "Ti6MnRh5", "space_group": "Cmmm", "property": "magnetic ordering temperature, exchange couplings and magnons", "method": {"name": "r²SCAN linear response, with a classical Monte Carlo", "program": "The DFT code and UppASD 6.0.2"}, "notes": ["The spins are turned slightly, with all the electrons free to relax, and the energy is mapped on E = −Σ J e·e over pairs of unit vectors, so a positive J favours parallel spins.", "The Curie–Weiss temperature is much rougher than an ordering temperature, and can have the wrong sign where couplings compete.", "A coupling's neighbours are the number of such pairs that an atom of its first site has, on average.", "An element's sites are numbered as they come in the structure."], "caution": "Some of these results are doubtful; see the notes after them.", "structure": {"cell": {"a": 4.257, "b": 12.779, "c": 6.368}, "sites": [["Ti", "4k", 0, 0, 0.2396], ["Ti", "8n", 0, 0.3371, 0.2461], ["Mn", "2b", 0.5, 0, 0], ["Rh", "2c", 0.5, 0, 0.5], ["Rh", "4i", 0, 0.1679, 0], ["Rh", "4j", 0, 0.1668, 0.5]], "relaxed_in": "r²SCAN", "starting_structure": "a calculated one from the Alexandria database"}, "values": {"curie_temperature_K": 41, "mean_field_temperature_K": 67, "curie_weiss_temperature_K": 67, "model_keeps_the_order": true, "magnon_bandwidth_meV": 162, "mean_spins_with_what_they_induce_μB": {"Mn": 0.45}, "chief_couplings": [{"pair": "Mn–Mn", "distance_Å": 4.26, "neighbours": 2, "J_meV": 3.63}, {"pair": "Mn–Mn", "distance_Å": 6.37, "neighbours": 2, "J_meV": 5.0}, {"pair": "Mn–Mn", "distance_Å": 6.73, "neighbours": 4, "J_meV": -0.05}, {"pair": "Mn–Mn", "distance_Å": 7.66, "neighbours": 4, "J_meV": -0.27}, {"pair": "Mn–Mn", "distance_Å": 9.27, "neighbours": 8, "J_meV": 0.14}, {"pair": "Mn–Mn", "distance_Å": 11.05, "neighbours": 8, "J_meV": 0.15}]}, "ground_state": {"method": "r²SCAN", "program": "dft", "energy_above_hull_meV_per_atom": 38, "magnetic_order": "ferromagnetic", "kind_of_order_is_decided_in_this_method": false}, "notes_on_the_results": {"notes": ["In this calculation it is a metal. The moment on Rh1 (0.14 μB) counts as induced, and not as a spin. Induced moments are by Hirshfeld's partitioning.", "All of one atom's couplings add up to: Mn +17.3 meV. The model fades them out between 12 and 24 Å, and each sum is of the faded ones, though the chief couplings are given whole.", "In the model this order is stable against every small turn, so no spiral, canting or other order lies lower.", "Moments this small change their size as they turn, which the model leaves out, so the temperatures may be wrong by a factor of two or more.", "The magnons are from linear spin-wave theory without anisotropy, and the stiffness D of ħω = Dq² is 254 meV Å², the geometric mean of three principal values that run from 72 to 770. That is an exchange stiffness A of 0.26 pJ/m. But the long waves depend too much on distant couplings for that to be given as a value. The higher magnons would be broadened by the electrons' spin flips. The model holds these small moments at a fixed size, so its magnons may be far off.", "The response is on a k-mesh of 576 points, with a smearing of 0.1 eV.", "A metal's distant couplings converge slowly. In our test on 142 metals of up to 16 atoms, by the force theorem, a k-mesh 1.5 times as fine, with the couplings faded out by 36 Å, changed the mean-field temperature by a median 1%. It changed those stiffnesses and magnon speeds that we would give as values by a median 3%, and one in ten by over 14%, and it reversed the order's stability against small turns in 9 of the metals.", "The remaining notes are on the crystal's structure and ground state.", "The magnetic order is undecided, since the lowest states are too close to rank with confidence. DFT often gives a metal weak moments that the real one lacks, so this one's may not be real."]}, "run_times": {"this_property": ["r²SCAN single point (12 atoms, 120 k-points, spin-polarised, light settings): 26 s on 4 vCPUs (Intel Xeon).", "r²SCAN single point with exchange couplings (12 atoms, 576 k-points, spin-polarised): 12 min on 16 vCPUs (Intel Xeon).", "UppASD, classical Heisenberg Monte Carlo temperature scan with the model's ground state and spin waves (1 spin and 167 couplings per cell, supercells of some thousands of spins): 3.1 min on 2 vCPUs (AMD EPYC).", "Together these used 3.5 vCPU-hours."]}}